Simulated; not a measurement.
{"formula": "CaRuO3", "space_group": "Cmcm", "property": "infrared spectrum", "method": {"name": "r²SCAN, from the harmonic vibrations at Γ and the Born charges, with those charges from Berry phases, and with the electronic permittivity in HSE06", "program": "dft", "known_error": "In our tests of r²SCAN on 200 measured infrared and Raman lines of 41 crystals, half of the frequencies were within 1.6% and nine in ten within 7%, soft ones worst, but no intensity was compared with a measurement; none of those tests was on a magnet."}, "notes": ["In our tests HSE06's electronic permittivity was 5% below the measured one in MnO, and 7 to 25% below PBEsol+U's in four oxides.", "By symmetry, the optical modes are 4Ag + 3B1g + B2g + 4B3g, seen in Raman spectra alone; 5B1u + 5B2u + 3B3u, seen in infrared spectra alone; and 2Au, seen in neither.", "Only a few kinds of bond are examined in naming a mode's motion, so it may also stretch others.", "The magnetic order has less symmetry than the atoms, and the modes are averaged over its domains, so any splitting that it causes is left out.", "The lines are at their harmonic, transverse frequencies. Stability away from Γ wasn't calculated. Intensities are areas, averaged over directions and for a mole of the formula as it's written. A relative one has the largest as 100, and is null where symmetry forbids the line. Brackets give the direction of the field that is absorbed. Only the main shares of the kinetic energy are given.", "The remaining notes are on the crystal's structure and ground state.", "r²SCAN can choose the wrong magnetic order, or give one to a crystal that really has none."], "caution": "Some of these results are doubtful; see the notes after them.", "values": {"infrared_active_lines": 13, "strongest_line_cm-1": 474, "its_intensity_km_per_mol": 1579, "total_intensity_km_per_mol": 5929, "highest_polar_longitudinal_frequency_cm-1": 788, "lines": [{"frequency_cm-1": 117, "symmetry": "Au", "relative_intensity": null, "raman_active": false, "kinetic_energy": "Ru 85%, O 15%"}, {"frequency_cm-1": 161, "symmetry": "B1u (∥ c)", "relative_intensity": 0, "raman_active": false, "kinetic_energy": "Ru 70%, O 26%"}, {"frequency_cm-1": 168, "symmetry": "B1g", "relative_intensity": null, "raman_active": true, "kinetic_energy": "Ca 91%"}, {"frequency_cm-1": 184, "symmetry": "B3u (∥ a)", "relative_intensity": 0, "raman_active": false, "kinetic_energy": "Ca 70%, Ru 27%"}, {"frequency_cm-1": 195, "symmetry": "B1u (∥ c)", "relative_intensity": 3, "raman_active": false, "kinetic_energy": "Ca 71%, Ru 25%"}, {"frequency_cm-1": 221, "symmetry": "Ag", "relative_intensity": null, "raman_active": true, "kinetic_energy": "Ca 89%"}, {"frequency_cm-1": 240, "symmetry": "B3g", "relative_intensity": null, "raman_active": true, "kinetic_energy": "Ca 95%"}, {"frequency_cm-1": 247, "symmetry": "B2u (∥ b)", "relative_intensity": 0, "raman_active": false, "kinetic_energy": "Ru 76%, O 21%"}, {"frequency_cm-1": 268, "symmetry": "B2u (∥ b)", "relative_intensity": 33, "raman_active": false, "kinetic_energy": "Ca 71%, O 21%"}, {"frequency_cm-1": 300, "symmetry": "Ag", "relative_intensity": null, "raman_active": true, "kinetic_energy": "O 91%"}, {"frequency_cm-1": 314, "symmetry": "B3g", "relative_intensity": null, "raman_active": true, "kinetic_energy": "O 97%"}, {"frequency_cm-1": 327, "symmetry": "B1u (∥ c)", "relative_intensity": 49, "raman_active": false, "kinetic_energy": "O 74%, Ru 23%"}, {"frequency_cm-1": 340, "symmetry": "B1g", "relative_intensity": null, "raman_active": true, "kinetic_energy": "O 91%"}, {"frequency_cm-1": 356, "symmetry": "B3u (∥ a)", "relative_intensity": 35, "raman_active": false, "kinetic_energy": "O 85%"}, {"frequency_cm-1": 393, "symmetry": "B2u (∥ b)", "relative_intensity": 5, "raman_active": false, "kinetic_energy": "O 77%, Ru 19%"}, {"frequency_cm-1": 417, "symmetry": "B2u (∥ b)", "relative_intensity": 22, "raman_active": false, "kinetic_energy": "O 72%, Ru 28%"}, {"frequency_cm-1": 424, "symmetry": "Ag", "relative_intensity": null, "raman_active": true, "kinetic_energy": "O 99%"}, {"frequency_cm-1": 456, "symmetry": "Au", "relative_intensity": null, "raman_active": false, "kinetic_energy": "O 85%, Ru 15%", "motion": "stretches Ru–O"}, {"frequency_cm-1": 471, "symmetry": "B1u (∥ c)", "relative_intensity": 24, "raman_active": false, "kinetic_energy": "O 76%, Ru 24%", "motion": "stretches Ru–O"}, {"frequency_cm-1": 474, "symmetry": "B3u (∥ a)", "relative_intensity": 100, "raman_active": false, "kinetic_energy": "O 87%", "motion": "stretches Ru–O"}, {"frequency_cm-1": 503, "symmetry": "B3g", "relative_intensity": null, "raman_active": true, "kinetic_energy": "O 100%", "motion": "stretches Ru–O"}, {"frequency_cm-1": 510, "symmetry": "B2g", "relative_intensity": null, "raman_active": true, "kinetic_energy": "O 100%", "motion": "stretches Ru–O"}, {"frequency_cm-1": 512, "symmetry": "B1g", "relative_intensity": null, "raman_active": true, "kinetic_energy": "O 100%", "motion": "stretches Ru–O"}, {"frequency_cm-1": 543, "symmetry": "B2u (∥ b)", "relative_intensity": 6, "raman_active": false, "kinetic_energy": "O 84%, Ru 16%", "motion": "stretches Ru–O"}, {"frequency_cm-1": 563, "symmetry": "Ag", "relative_intensity": null, "raman_active": true, "kinetic_energy": "O 100%", "motion": "stretches Ru–O"}, {"frequency_cm-1": 568, "symmetry": "B1u (∥ c)", "relative_intensity": 98, "raman_active": false, "kinetic_energy": "O 96%", "motion": "stretches Ru–O"}, {"frequency_cm-1": 728, "symmetry": "B3g", "relative_intensity": null, "raman_active": true, "kinetic_energy": "O 99%", "motion": "stretches Ru–O"}]}, "structure": {"cell": {"a": 3.132, "b": 9.772, "c": 7.289}, "sites": [["Ca", "4c", 0, 0.2499, 0.25], ["Ru", "4a", 0, 0, 0], ["O", "4c", 0, 0.929, 0.25], ["O", "8f", 0, 0.3728, 0.5514]], "relaxed_in": "r²SCAN", "starting_structure": "a calculated one from the Alexandria database"}, "ground_state": {"method": "r²SCAN", "program": "dft", "energy_above_hull_meV_per_atom": 0, "magnetic_order": "antiferromagnetic"}, "notes_on_the_results": {"notes": ["The second strongest line, at 568 cm⁻¹, is 98% as strong as the strongest, so a small error could make them change places.", "The Born charges, as means over directions and each element's atoms, are 2.71 for Ca, 4.95 for Ru and −2.55 for O. A line's dipole needn't follow from the mean Born charges, since their principal values run from 2.34 to 3.38 for Ca, from 1.91 to 6.83 for Ru and from −5.58 to −1.41 for O.", "The remaining notes are on the crystal's structure and ground state.", "Without a U, the gap in r²SCAN of a compound with moments on an open d shell can be several times too narrow.", "The ground state leaves out spin–orbit coupling, which is strong on Ru, and can change or remove the moments, and with them the order and any gap."]}, "run_times": {"this_property": ["r²SCAN finite-difference Γ-point phonons with their ground state (20 atoms, 180 k-points, spin-polarised): 24 min on 16 vCPUs (AMD EPYC).", "r²SCAN single point with Berry-phase polarisation, 18 runs (20 atoms, 240 k-points, spin-polarised): 74 s to 4.4 min each on 16 vCPUs (AMD EPYC), summing to 58 min.", "HSE06 single point (20 atoms, 40 k-points, spin-polarised): 45 s on 16 vCPUs (AMD EPYC).", "HSE06 DFPT permittivity and Born charges with their ground state (20 atoms, 40 k-points, spin-polarised): 30 min on 32 vCPUs (AMD EPYC).", "Together these used 38 vCPU-hours."]}}